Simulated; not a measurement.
{"formula": "Cu2ZnSnS4", "space_group": "P-42c", "property": "lattice thermal conductivity", "of": {"temperature_K": 300}, "method": {"name": "the phonons' Boltzmann equation with three-phonon, four-phonon and isotope scattering, and wave-like tunnelling between branches, on forces from r²SCAN", "program": "The DFT code, phono3py 4.13 and FourPhonon 1.3, with our own scripts for the force constants", "known_error": "In our test of r²SCAN near 300 K on 44 crystals that are bonded in three dimensions, it lay typically 13% above single crystals' measured values and 50% above polycrystals', and one in ten was off by a factor of 2."}, "notes": ["The crystal is taken as perfectly ordered, and any mixing of its elements on one kind of site, as in a solid solution, would usually lower the conductivity, and greatly if their masses differ widely.", "The conductivity is a mean over directions, for the perfect lattice as it is at 0 K, whether or not that survives to this temperature.", "The force constants were fitted to the forces in 86 randomly displaced supercells, with Born charges found by perturbation theory with r²SCAN.", "The strongest bonds set the cubic forces' share, which says little of a loosely held atom.", "The carriers' medians are weighted by the heat that each mode carries, and that of the free path needn't be the product of the other two. These medians follow whichever modes still carry the heat, so more scattering can raise them.", "Branches are counted from the lowest at each wavevector.", "The phonons' mesh has 405 wavevectors, and a listed mode's share of the heat is that of all its equivalent wavevectors together. The modes nearest Γ also stand for the longer waves that the mesh misses, so their shares, and those of the lowest frequencies, depend on the mesh. The four-phonon rates are sampled at random, so the lifetime and share of a mode that is scattered mostly that way can be far off.", "Tunnelling between branches is in the conductivity, and is left out of the shares of the heat and of the medians.", "This cell is nearly made up of copies of a smaller one, whose branches it folds together, so tunnelling's share isn't settled. In our test, on structures that a learned potential relaxed and with its forces, practically pure MgO, Si and AlN in cells of 16 to 64 atoms got 11 to 25% less conductivity than in their own cells, and up to 22% of it counted as tunnelling, against under 1%.", "An element's sites are numbered in the order in which the structure lists them.", "Wavevectors q are in the reciprocal axes of the conventional cell.", "The values leave out spin–orbit coupling.", "The remaining notes are on the crystal's structure and ground state.", "r²SCAN puts Cu's and Ag's filled d levels too high, so such a compound's gap is typically 0.6 to 1.1 eV too narrow, and can close."], "structure": {"cell": {"a": 5.414, "c": 10.822}, "sites": [["Cu", "2b", 0.5, 0, 0.25], ["Cu", "2e", 0, 0, 0], ["Zn", "2f", 0.5, 0.5, 0], ["Sn", "2d", 0, 0.5, 0.25], ["S", "8n", 0.235, 0.2571, 0.6209]], "relaxed_in": "r²SCAN", "starting_structure": "a calculated one from the Open Quantum Materials Database"}, "values": {"conductivity_W_per_m_K": 9.3, "conductivity_by_axis_W_per_m_K": {"a": 9.2, "b": 9.2, "c": 9.5}, "isotopically_pure_conductivity_W_per_m_K": 9.4, "conductivity_in_100_nm_grains_W_per_m_K": 3.7, "conductivity_by_axis_within_one_100_nm_grain_W_per_m_K": {"a": 3.7, "b": 3.7, "c": 3.8}, "frequency_below_which_heat_is_carried_in_100_nm_grains_cm-1": {"50%": 50, "90%": 103}, "percent_of_heat_by_the_lowest_three_branches_in_100_nm_grains": 68, "lattice_thermal_diffusivity_mm2_per_s": 4.9, "isochoric_heat_capacity_MJ_per_m3_K": 1.91, "heat_carriers": {"median_free_path_nm": 210, "median_speed_km_per_s": 2.5, "median_lifetime_ps": 66, "percent_of_heat_capacity_that_carries_half_the_heat": 0.47}, "frequency_below_which_heat_is_carried_cm-1": {"50%": 37, "90%": 68}, "percent_of_heat_by_frequency_cm-1": {"0 to 20": 10, "20 to 30": 21, "30 to 40": 25, "40 to 50": 20, "50 to 60": 9, "60 to 70": 5, "70 to 80": 2, "80 to 90": 2, "90 to 100": 1, "over 100": 5}, "percent_of_heat_by_branch": {"1": 33, "2": 27, "3": 26, "4": 4, "5": 2, "6": 0, "7 to 48": 8}, "modes_that_carry_the_most_heat": [{"branch": 3, "at": "q = (1/9, 0, 0)", "equivalent_wavevectors": 4, "frequency_cm-1": 32, "speed_km_per_s": 4.6, "lifetime_ps": 130, "percent_of_heat": 7.6}, {"branch": 3, "at": "q = (1/9, 0, 1/5)", "equivalent_wavevectors": 8, "frequency_cm-1": 47, "speed_km_per_s": 4.8, "lifetime_ps": 57, "percent_of_heat": 5.8}, {"branch": 1, "at": "q = (1/9, 0, 0)", "equivalent_wavevectors": 4, "frequency_cm-1": 20, "speed_km_per_s": 2.8, "lifetime_ps": 200, "percent_of_heat": 4.4}, {"branch": 3, "at": "q = (0, 0, 1/5)", "equivalent_wavevectors": 2, "frequency_cm-1": 29, "speed_km_per_s": 4.7, "lifetime_ps": 160, "percent_of_heat": 4.1}, {"branch": 2, "at": "q = (1/9, 0, 0)", "equivalent_wavevectors": 4, "frequency_cm-1": 21, "speed_km_per_s": 2.9, "lifetime_ps": 170, "percent_of_heat": 4.0}, {"branch": 1, "at": "q = (1/9, 0, 1/5)", "equivalent_wavevectors": 8, "frequency_cm-1": 18, "speed_km_per_s": 2.0, "lifetime_ps": 220, "percent_of_heat": 3.9}, {"branch": 2, "at": "q = (1/9, 0, 1/5)", "equivalent_wavevectors": 8, "frequency_cm-1": 29, "speed_km_per_s": 2.9, "lifetime_ps": 91, "percent_of_heat": 3.5}, {"branch": 2, "at": "q = (1/9, 1/9, 1/5)", "equivalent_wavevectors": 8, "frequency_cm-1": 27, "speed_km_per_s": 2.4, "lifetime_ps": 120, "percent_of_heat": 2.8}], "heat_capacity_weighted_anharmonic_linewidth_percent_of_frequency": 2.0, "cubic_forces_at_classical_thermal_displacements_percent_of_harmonic": 22, "four_phonon_percent_of_heat_carrying_phonons_scattering": 16, "tunnelling_percent_of_conductivity": null}, "measured": ["Measured on Cu2ZnSnS4 (I-4): thermal conductivity 5.1 W/(m K) (single crystal, 295 K, 3-omega method).", "Measured on Cu2ZnSnS4 (I-4): thermal conductivity 4.72 W/(m K) (300 K)."], "ground_state": {"method": "r²SCAN", "program": "dft", "energy_above_hull_meV_per_atom": 3, "magnetic_order": "none"}, "notes_on_the_results": {"notes": ["The conductivity would be 19% higher without four-phonon scattering, and unchanged in the relaxation-time approximation.", "Our own correction for the longest sound waves, which phono3py's mesh samples poorly, gives 18% of the conductivity.", "The grains' walls are taken to scatter every phonon. The conductivity in grains includes 0.24 W/(m K) of tunnelling, which was calculated again with the walls' scattering added to the modes' widths. The values by axis within one grain include tunnelling.", "By the fitted force constants, the lowest optical mode at Γ is 67 cm⁻¹, moving the atoms mostly perpendicular to c, with 49% of its kinetic energy on Cu (32% on Cu1 and 17% on Cu2), 25% on Sn and 18% on S; and the lowest mode of the waves that double the cell, at Z, is 42 cm⁻¹, moving the atoms mostly perpendicular to c, with 33% of its kinetic energy on Cu (18% on Cu2 and 15% on Cu1), 26% on S, 25% on Sn and 17% on Zn. A mode can be low because its atoms are heavy, so these shares needn't show which atom is held most loosely.", "A separate calculation of its harmonic spectrum, by frozen waves, found no imaginary mode at its own wavevectors."]}, "run_times": {"this_property": ["Drawing of randomly displaced supercells: 1 s on 4 vCPUs (Intel Xeon).", "r²SCAN single point, 90 runs: from 13 s (48 atoms, 16 k-points) to 76 s (80 atoms, 3×3×3 k-mesh) on 16 vCPUs, summing to 53 min.", "r²SCAN DFPT permittivity and Born charges with their ground state (16 atoms, 128 k-points, further k-points of its own for the field's response): 64 s on 16 vCPUs (AMD EPYC).", "phono3py and FourPhonon, phonon Boltzmann transport with three-phonon scattering and randomly sampled four-phonon processes, after a fit of force constants to given forces (16 atoms, 405 three-phonon q-points): 2.4 min on 16 vCPUs (AMD EPYC).", "Together these used 15 vCPU-hours."]}}